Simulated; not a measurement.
{"formula": "LaMg2", "space_group": "Fd-3m", "property": "surface energy and work function", "of": {"face": "(1 1 1)", "terminations": ["La, with Mg at 0.63 Å beneath it as cut", "3 Mg, with La at 1.90 Å beneath it as cut"]}, "method": {"name": "r²SCAN on a slab", "program": "dft", "known_error": "In our r²SCAN tests, work functions were 0.2 eV too low on average and up to 0.7 (37 faces of 16 crystals), and five elements' mean surface energies within 21% of measurement; compounds' are untested."}, "notes": ["The surface stress is rough: in our test on one face of a metal, it went from 0.8 to 1.9 N/m with the mesh and the thickness.", "The cut breaks 26.9 La–Mg (3.65 Å), 9.0 Mg–Mg (3.11 Å) and 3.0 La–La (3.81 Å) bonds per nm², for the two new faces together.", "The slab's two sides differ, so its energy and stress are their means, and any pair of numbers is in the order of the terminations.", "The slab is bare and stoichiometric. A learned potential (PET-OMat) chose its cut and starting positions, from which r²SCAN relaxed it, with its middle held. A reconstruction may have been missed, and no other thickness was tried."], "structure": {"origin_choice": 2, "cell": {"a": 8.793}, "sites": [["La", "8a", 0.125, 0.125, 0.125], ["Mg", "16d", 0.5, 0.5, 0.5]], "relaxed_in": "r²SCAN", "starting_structure": "a measured one from the Crystallography Open Database", "slab": {"atoms": 18, "thickness_A": 15.2, "surface_cell": {"a": 6.22, "b": 6.22, "gamma": 120.0}}}, "values": {"mean_surface_energy_J_per_m2": 0.9, "work_function_eV": [3.05, 3.78], "mean_tensile_surface_stress_averaged_over_directions_N_per_m": 0.7, "outer_atoms_move_out_from_slab_middle_A": [{"La": -0.18}, {"Mg": -0.03}]}, "ground_state": {"method": "r²SCAN", "program": "dft", "energy_above_hull_meV_per_atom": 0, "magnetic_order": "none"}, "notes_on_the_results": {"notes": ["Another cut of this face gives 0.96 J/m², as the mean of its two sides.", "Another cut of this face gives 1.01 J/m²."]}, "run_times": {"this_property": ["The learned potential PET-OMat, first guess at the structure, which DFT may not use (6 atoms): 8 s on 4 vCPUs (Intel Xeon).", "The learned potential PET-OMat, screening and relaxations of candidate slabs, 4 runs (at most 112 atoms): from 31 s (1 face) to 94 s (7 faces) on 16 vCPUs (AMD EPYC), summing to 3.6 min.", "r²SCAN relaxation in a fixed cell, 7 runs (cell with vacuum): from 21 s (18 atoms, 36 k-points, 4 steps) to 97 s (36 atoms, 24 k-points, 4 steps) on 16 vCPUs (AMD EPYC), summing to 7.2 min.", "r²SCAN single point, 9 runs: from 19 s (18 atoms, 81 k-points, cell with vacuum) to 1.9 min (36 atoms, 54 k-points, cell with vacuum) on 16 vCPUs (AMD EPYC), summing to 9.1 min.", "r²SCAN single point, 3 runs (6 atoms): from 36 s (1,053 k-points) to 48 s (1,323 k-points) on 4 vCPUs (AMD EPYC), summing to 2.0 min.", "Together these used 5.5 vCPU-hours.", "These runs were for 7 cuts of its faces together."]}}